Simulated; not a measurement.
{"formula": "TiSnO4", "space_group": "Cm", "property": "point defect", "of": {"defect": "O vacancy", "site": ["O", "2a", 0.1153, 0, 0.7772]}, "method": {"name": "HSE06 supercell at one k-point, with the atoms held where r²SCAN left them after a search in PBEsol, and corrected for its size", "program": "VASP 6.6.1, with our DFT code for the band gap and the permittivities, and pydefect 0.10.1 for the correction", "known_error": "Seven anion vacancies' levels were 0.5 eV from measured ones on average."}, "notes": ["Charges from +2 to 0 were calculated, in a supercell of 90 atoms whose images lie 9.9 Å apart. There, at one mean-value k-point, away from Γ, VASP relaxed seven defect structures with PBEsol, and then, with r²SCAN, the best at each charge that the defect held. A relaxation stops, often at its first step in the second functional, once it is predicted to gain under 4 meV more in the first or 8 meV in the second, and that gain is counted. One that runs out of steps may have up to 50 meV left. The size correction (after Kumagai and Oba) uses a static permittivity of 19 to 59 by axis. Of three sites it is on the one that is lowest at a charge of +2, by 0.51 and 0.73 eV in PBEsol. Its other charges were started only there, and on another site its levels may differ. Of the nine sites that O has, only three were calculated.", "In such a compound of Ti, HSE06's gap may be too wide as well as too narrow, and the levels' depths err with it.", "The remaining notes are on the crystal's structure and ground state.", "The gap in r²SCAN is typically 20 to 30% too narrow, by our tests."], "caution": "Some of these results are doubtful; see the notes after them.", "structure": {"cell": {"a": 9.078, "b": 6.603, "c": 7.346, "beta": 112.33}, "sites": [["Ti", "2a", 0, 0, 0], ["Ti", "2a", 0.02, 0, 0.5073], ["Ti", "2a", 0.3414, 0, 0.8175], ["Sn", "2a", 0.343, 0, 0.317], ["Sn", "2a", 0.6761, 0, 0.1499], ["Sn", "2a", 0.6811, 0, 0.6532], ["O", "2a", 0.1153, 0, 0.7772], ["O", "2a", 0.2446, 0, 0.5303], ["O", "2a", 0.4383, 0, 0.1052], ["O", "2a", 0.5667, 0, 0.8463], ["O", "2a", 0.7909, 0, 0.4534], ["O", "2a", 0.9136, 0, 0.1893], ["O", "4b", 0.0144, 0.297, 0.4802], ["O", "4b", 0.1692, 0.1922, 0.1442], ["O", "4b", 0.351, 0.3019, 0.829]], "relaxed_in": "r²SCAN", "starting_structure": "a calculated one from the Materials Project"}, "values": {"host_band_gap_eV": 3.67, "stable_charges": [2, 1, 0], "further_charges_may_be_stable": true, "transition_levels": [{"charges": "+2/+1", "above_valence_band_eV": 3.21, "below_conduction_band_eV": 0.46}, {"charges": "+1/0", "above_valence_band_eV": null, "below_conduction_band_eV": null}]}, "ground_state": {"method": "r²SCAN", "program": "our DFT code", "energy_above_hull_meV_per_atom": 34, "magnetic_order": "none"}, "notes_on_the_results": {"notes": ["VASP then ran HSE06 on two of the defect's structures and on the perfect cell, with the atoms held. Those are the states that were stable in r²SCAN or might become so, and the hybrid hasn't tested any other charge. The valence-band top is the perfect cell's highest level, moved by r²SCAN's step from its k-point to the true top, and the gap of 3.7 eV is HSE06's by our DFT code. These values leave out spin–orbit coupling, which hardly changes the ground state's gap.", "As the Fermi level rises through the gap, the defect's charge goes from +2 to +1, then 0. (+2/+1) lies 3.21 eV above the valence-band top and 0.46 eV below the conduction-band bottom. (+1/0) isn't settled: at a charge of 0, a further electron may well be held like the one before it, but this method can't show by how much. It isn't known whether the defect can turn negative.", "Counting from the valence-band top, the study from r²SCAN's energies, in the same gap, has (+2/+1) at 3.20 eV; (+1/0) not settled. That study's energy at a charge of +1 isn't plain r²SCAN's, whose self-interaction tends to spread a carrier. The trapped electron's energy is taken from its orbital, as calculated in the same structure without that carrier.", "At a charge of +2, its 2 nearest Ti (at first 1.84 to 1.96 Å away) move about 0.4 Å outwards. At a charge of +1, with one unpaired electron and 85% of the atoms' spin on one Ti, its 2 nearest Ti (at first 1.84 to 1.96 Å away) move by 0.2 to 0.5 Å outwards.", "At a charge of +2, HSE06 leaves a force of 0.7 eV/Å, net of any in the perfect cell, on an atom, so that state might gain up to some tenths of an eV by relaxing. With self-interaction taken out, the study in r²SCAN traps an electron 0.48 eV from the conduction-band bottom, at a charge of +1. Methods can differ by half an eV or more on such a carrier, even on one structure.", "The remaining notes are on the crystal's structure and ground state.", "Another structure of this formula, one from the Materials Project in space group Cmmm, lies 9 meV per atom below the crystal."]}, "run_times": {"this_property": ["Our DFT code, r²SCAN single point (18 atoms, 48 k-points): 13 s on 4 vCPUs (AMD EPYC).", "Our DFT code, HSE06 single point (18 atoms, 48 k-points): 56 s on 16 vCPUs (AMD EPYC).", "Our DFT code, r²SCAN single point with band energies (18 atoms, 100 k-points, bands at 4 k-points): 22 s on 4 vCPUs (AMD EPYC).", "Our DFT code, r²SCAN DFPT Γ-point phonons, permittivity and Born charges with their ground state (18 atoms, 75 k-points, further k-points of its own for the field's response): 65 s on 16 vCPUs (AMD EPYC).", "pydefect, finite-size charge corrections, 15 runs: 2 to 6 s each on 4 vCPUs, summing to 44 s.", "Its runs, timed or not, include those on the perfect crystal, and the semilocal search for the defect's structures."]}}